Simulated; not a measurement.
{"formula": "SnSbSe3", "space_group": "P2_1/m", "property": "surface energy and work function", "of": {"face": "(0 0 1)", "termination": "2 Se, with Sb at 1.49 Å beneath it as cut"}, "method": {"name": "r²SCAN+rVV10 on a slab", "program": "dft", "known_error": "In our r²SCAN tests, work functions were 0.2 eV too low on average and up to 0.7 (37 faces of 16 crystals), and five elements' mean surface energies within 21% of measurement; compounds' are untested."}, "notes": ["The surface stress is rough: in our test on one face of a metal, it went from 0.8 to 1.9 N/m with the mesh and the thickness.", "Layers, chains or molecules can stay where the learned potential left them, with forces under the limit, so the outer atoms' moves are unsure.", "The cut breaks no bond between nearest neighbours.", "The slab is bare and stoichiometric. A learned potential (PET-OMat) chose its cut and starting positions, from which r²SCAN+rVV10 relaxed it. A reconstruction may have been missed, and no other thickness was tried.", "The values leave out spin–orbit coupling."], "caution": "The crystal's structure or ground state is in some doubt; see the notes after the results.", "structure": {"cell": {"a": 6.93, "b": 3.993, "c": 9.661, "beta": 90.39}, "sites": [["Sn", "2e", 0.0813, 0.25, 0.1878], ["Sb", "2e", 0.4135, 0.25, 0.8027], ["Se", "2e", 0.0792, 0.25, 0.6496], ["Se", "2e", 0.4161, 0.25, 0.3517], ["Se", "2e", 0.7504, 0.25, 0.9983]], "relaxed_in": "r²SCAN+rVV10", "starting_structure": "a calculated one from the Alexandria database", "slab": {"atoms": 20, "thickness_A": 19.3, "surface_cell": {"a": 3.99, "b": 6.93, "gamma": 90.0}}}, "values": {"surface_energy_J_per_m2": 0.17, "cleavage_energy_meV_per_A2": 21.3, "work_function_eV": 5.22, "tensile_surface_stress_averaged_over_directions_N_per_m": 0.1, "outer_atoms_move_out_from_slab_middle_A": {"Se": 0.0}}, "ground_state": {"method": "r²SCAN+rVV10", "program": "dft", "energy_above_hull_meV_per_atom": 45, "magnetic_order": "none"}, "notes_on_the_results": {"notes": ["The remaining notes are on the crystal's structure and ground state.", "Learned potentials relaxed some other structures of this formula and put them higher, and DFT didn't calculate them, so one may still be lower."]}, "run_times": {"this_property": ["The learned potential PET-OMat, first guess at the structure, which DFT may not use (10 atoms): 9 s on 4 vCPUs (AMD EPYC).", "The learned potential PET-OMat, screening and relaxations of candidate slabs, 3 runs (at most 112 atoms): from 41 s (1 face) to 2.5 min (14 faces) on 16 vCPUs (AMD EPYC), summing to 4.3 min.", "r²SCAN+rVV10 relaxation in a fixed cell, 5 runs (cell with vacuum): from 29 s (20 atoms, 60 k-points, 4 steps) to 4.1 min (30 atoms, 40 k-points, 10 steps) on 16 vCPUs, summing to 12 min.", "r²SCAN+rVV10 single point, 8 runs: from 33 s (10 atoms, 840 k-points) to 2.2 min (30 atoms, 70 k-points, cell with vacuum) on 16 vCPUs (Intel Xeon), summing to 11 min.", "Together these used 7.3 vCPU-hours.", "These runs were for 5 cuts of its faces together."]}}